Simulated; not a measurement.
{"formula": "TiSnO4", "space_group": "Cm", "property": "point defect", "of": {"defect": "Sb on Sn's site", "site": ["Sn", "2a", 0.6811, 0, 0.6532]}, "method": {"name": "HSE06 supercell at one k-point, with the atoms held where r²SCAN left them after a search in PBEsol, and corrected for its size", "program": "VASP 6.6.1, with our DFT code for the band gap and the permittivities, and pydefect 0.10.1 for the correction"}, "notes": ["Charges from +1 to −1 were calculated, in a supercell of 90 atoms whose images lie 9.9 Å apart. There, at one mean-value k-point, away from Γ, VASP relaxed twelve defect structures with PBEsol, and then, with r²SCAN, the best at each charge that the defect held. A relaxation stops, often at its first step in the second functional, once it is predicted to gain under 4 meV more in the first or 8 meV in the second, and that gain is counted. One that runs out of steps may have up to 50 meV left. The size correction (after Kumagai and Oba) uses a static permittivity of 19 to 59 by axis. Of three sites it is on the one that is lowest at a charge of +1, by 0.03 and 0.10 eV in PBEsol. Its other charges were started only there, and on another site its levels may differ.", "VASP then ran HSE06 on three of the defect's structures and on the perfect cell, with the atoms held. Those are the states that were stable in r²SCAN or might become so, and the hybrid hasn't tested any other charge. The valence-band top is the perfect cell's highest level, moved by r²SCAN's step from its k-point to the true top, and the gap of 3.7 eV is HSE06's by our DFT code. These values leave out spin–orbit coupling, which hardly changes the ground state's gap.", "Only the nearest neighbours are listed, so longer bonds may be left out.", "In such a compound of Ti, HSE06's gap may be too wide as well as too narrow, and the levels' depths err with it.", "The remaining notes are on the crystal's structure and ground state.", "The gap in r²SCAN is typically 20 to 30% too narrow, by our tests."], "structure": {"cell": {"a": 9.078, "b": 6.603, "c": 7.346, "beta": 112.33}, "sites": [["Ti", "2a", 0, 0, 0], ["Ti", "2a", 0.02, 0, 0.5073], ["Ti", "2a", 0.3414, 0, 0.8175], ["Sn", "2a", 0.343, 0, 0.317], ["Sn", "2a", 0.6761, 0, 0.1499], ["Sn", "2a", 0.6811, 0, 0.6532], ["O", "2a", 0.1153, 0, 0.7772], ["O", "2a", 0.2446, 0, 0.5303], ["O", "2a", 0.4383, 0, 0.1052], ["O", "2a", 0.5667, 0, 0.8463], ["O", "2a", 0.7909, 0, 0.4534], ["O", "2a", 0.9136, 0, 0.1893], ["O", "4b", 0.0144, 0.297, 0.4802], ["O", "4b", 0.1692, 0.1922, 0.1442], ["O", "4b", 0.351, 0.3019, 0.829]], "relaxed_in": "r²SCAN", "starting_structure": "a calculated one from the Materials Project"}, "values": {"host_band_gap_eV": 3.67, "stable_charges": [1, 0], "transition_levels": [{"charges": "+1/0", "above_valence_band_eV": 3.2, "below_conduction_band_eV": 0.47}]}, "ground_state": {"method": "r²SCAN", "program": "our DFT code", "energy_above_hull_meV_per_atom": 34, "magnetic_order": "none"}, "notes_on_the_results": {"notes": ["As the Fermi level rises through the gap, the defect's charge goes from +1 to 0. (+1/0) lies 3.20 eV above the valence-band top and 0.47 eV below the conduction-band bottom. No negative state was found to be stable in the gap (though the crossing (0/−1) lies only 0.22 eV inside the conduction band).", "Counting from the valence-band top, the study from r²SCAN's energies, in the same gap, has (+1/0) at 3.17 eV; (0/−1) unsettled at 3.58 eV. That study's energy at a charge of 0 isn't plain r²SCAN's, whose self-interaction tends to spread a carrier. The trapped electron's energy is taken from its orbital, as calculated in the same structure without that carrier.", "At a charge of +1, it has 6 O at 1.99 Å, where Sn had 6 O at 2.06 Å. At a charge of 0, with one unpaired electron and 82% of the atoms' spin on one Ti, it has 6 O at 1.97 to 2.02 Å, where Sn had 6 O at 2.06 Å.", "With self-interaction taken out, the study in r²SCAN traps an electron 0.50 eV from the conduction-band bottom, at a charge of 0. Methods can differ by half an eV or more on such a carrier, even on one structure.", "The remaining notes are on the crystal's structure and ground state.", "Another structure of this formula, one from the Materials Project in space group Cmmm, lies 9 meV per atom below the crystal."], "on_the_method": {"known_error": "Twenty donors' levels were 0.13 eV from measured ones on average, but the eight deeper than 0.1 eV were 0.3 off and the worst 1.2."}}, "run_times": {"this_property": ["Our DFT code, r²SCAN single point (18 atoms, 48 k-points): 13 s on 4 vCPUs (AMD EPYC).", "Our DFT code, HSE06 single point (18 atoms, 48 k-points): 56 s on 16 vCPUs (AMD EPYC).", "Our DFT code, r²SCAN single point with band energies (18 atoms, 100 k-points, bands at 4 k-points): 22 s on 4 vCPUs (AMD EPYC).", "Our DFT code, r²SCAN DFPT Γ-point phonons, permittivity and Born charges with their ground state (18 atoms, 75 k-points, further k-points of its own for the field's response): 65 s on 16 vCPUs (AMD EPYC).", "pydefect, finite-size charge corrections, 21 runs: 2 to 4 s each on 4 vCPUs, summing to 54 s.", "Its runs, timed or not, include those on the perfect crystal, and the semilocal search for the defect's structures."]}}